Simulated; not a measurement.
{"formula": "Np2H2Br3Cl", "space_group": "P3m1", "property": "relaxed structure and formation energy", "method": {"name": "r²SCAN+rVV10", "program": "dft", "known_error": "On compounds of Pa to Cm in our tests, with or without rVV10, it missed over 50 measured formation enthalpies by 0.07 to 0.08 eV per atom and 147 volumes by 2.2% on average."}, "notes": ["A learned potential took the relaxation's first steps, and DFT finished it. No distortion of lower symmetry was looked for, except any that an order of spins or orbitals brings, so the crystal may be unstable against one.", "The values with spin–orbit coupling rest on a further run, with no atom moved and the spins started along c. All the others leave it out. With Pa to Cm we haven't tested the coupling's effect on the formation energy against measurement, and it can differ much between functionals and between programs.", "The hull is built from a list of measured and predicted phases of these elements, in the same method. Most of those were relaxed by a learned potential and then loosely by DFT, which in a few left the potential's cell as it was.", "In our tests the cohesive energies of Th to Cm missed by up to 1 eV per atom.", "The formation energy leaves out zero-point energy, which matters with so much hydrogen.", "A label such as Np1 counts that element's sites, in the structure's order.", "Our list of phases has no other structure of this formula, so none was compared.", "A partly filled 5f shell has several states in r²SCAN, and a calculation can end in one that is up to 0.1 eV per atom above the lowest, with another gap and another ranking of the magnetic orders.", "The moments on neptunium are the spins alone, without the orbital moment, which opposes the spin and is usually as large or larger. The real moments on neptunium, and their order, may be quite different, or they may vanish.", "Neptunium has no stable isotope, so this crystal is radioactive.", "With spin–orbit coupling a gap in r²SCAN+rVV10 is usually too narrow, so it needn't be nearer the real one than the gap without.", "r²SCAN+rVV10 can choose the wrong magnetic order, or give one to a crystal that really has none."], "caution": "Some of these results are doubtful; see the notes after them.", "values": {"formation_energy_eV_per_atom": -1.636, "energy_above_hull_meV_per_atom": 0, "cohesive_energy_eV_per_atom": 4.17, "band_gap_eV": 1.61, "gap_is_direct": true, "least_direct_gap_eV": 1.61, "density_g_per_cm3": 6.74, "volume_Å3_per_atom": 23.14, "magnetic_order": "ferrimagnetic", "kind_of_order_is_decided_in_this_method": true, "net_moment_μB_per_formula_unit": 4.0, "formation_energy_with_spin_orbit_eV_per_atom": -1.58, "band_gap_with_spin_orbit_eV": 1.34, "dimensions_of_bonding": 2, "is_polar": true, "nearest_neighbours_Å": {"Np–H": 2.28, "Np–Cl": 2.87, "H–Br": 2.98, "Np–Br": 3.0}, "neighbours": {"Np1": "3 H at 2.28 Å and 6 Br (3 at 3.00 and 3 at 3.01 Å)", "Np2": "3 H at 2.28 Å, 3 Cl at 2.87 Å and 3 Br at 3.01 Å", "H1 and H2": "3 Np at 2.28 Å", "Br1": "3 H at 3.00 Å and 3 Np at 3.01 Å", "Br2": "3 Np at 3.00 Å", "Br3": "3 H at 2.98 Å and 3 Np at 3.01 Å", "Cl": "3 Np at 2.87 Å"}, "shortest_distances_of_other_pairs_Å": {"Np–Np": 3.95}, "lowest_mixture_of_other_formulas": [{"formula": "NpBr3", "space_group": "P6_3/m", "share_of_atoms": 0.5, "formation_energy_eV_per_atom": -1.952, "structure_is_from": "the Materials Project"}, {"formula": "NpH3", "space_group": "Pm-3n", "share_of_atoms": 0.333, "formation_energy_eV_per_atom": -0.618, "structure_is_by_analogy": true}, {"formula": "NpCl3", "space_group": "P6_3/m", "share_of_atoms": 0.167, "formation_energy_eV_per_atom": -2.533, "structure_is_from": "the Materials Project"}], "energy_above_that_mixture_meV_per_atom": -32}, "structure": {"cell": {"a": 3.945, "c": 13.733}, "sites": [["Np", "1a", 0, 0, 0], ["Np", "1a", 0, 0, 0.4883], ["H", "1b", "1/3", "2/3", 0.4922], ["H", "1c", "2/3", "1/3", 1.0003], ["Br", "1b", "1/3", "2/3", 0.143], ["Br", "1b", "1/3", "2/3", 0.8578], ["Br", "1c", "2/3", "1/3", 0.6318], ["Cl", "1c", "2/3", "1/3", 0.361]], "relaxed_in": "r²SCAN+rVV10", "before_relaxation": {"source": "a calculated one from the Open Quantum Materials Database", "space_group": "P3m1", "cell": {"a": 3.854, "c": 14.295}, "sites": [["Np", "1a", 0, 0, 0], ["Np", "1a", 0, 0, 0.4935], ["H", "1b", "1/3", "2/3", 0.4959], ["H", "1c", "2/3", "1/3", 0.9998], ["Br", "1b", "1/3", "2/3", 0.1377], ["Br", "1b", "1/3", "2/3", 0.8625], ["Br", "1c", "2/3", "1/3", 0.6316], ["Cl", "1c", "2/3", "1/3", 0.3699]]}}, "notes_on_the_results": {"notes": ["Through its 3 H and 6 Br, Np1 shares faces with 6 Np. Through its 3 H, 3 Br and 3 Cl, Np2 shares faces with 6 Np.", "The strongest bonds, judged by their lengths, form layers, and the shortest contact between those is Br–Cl at 3.76 Å.", "The formation energy is relative to α-Np, H₂ molecules, solid Br₂ and Cl₂ molecules.", "In its magnetic order, a distortion shifts atoms by up to 0.09 Å, which is averaged out in the structure that is given.", "Both edges of the gap belong to the majority spin. Its gap is called direct or indirect in the zone of the magnetic cell, which is 4 times as large as the crystal's primitive cell and folds its bands. r²SCAN puts the filled 5f levels of neptunium too high and the empty ones too low, so the real gap may be much wider than r²SCAN's, as it was by 1.5 to 2 eV in our tests of three dioxides."]}, "run_times": {"relaxation_and_ground_state": ["The learned potential PET-OMat, first guess at the structure, which DFT may not use (8 atoms): 11 s on 4 vCPUs (Intel Xeon).", "r²SCAN+rVV10 single point, 8 runs (8 atoms, spin-polarised): from 53 s to 2.1 min (both of those: 98 k-points, light settings) on 4 vCPUs (Intel Xeon), summing to 12 min.", "r²SCAN+rVV10 single point, 15 runs (spin-polarised): from 24 s (16 atoms, 128 k-points, light settings) to 23 min (32 atoms, 64 k-points, light settings) on 16 vCPUs, summing to 94 min.", "r²SCAN+rVV10 relaxation, 9 runs (spin-polarised): from 57 s (8 atoms, 72 k-points, 7 steps) to 57 min (32 atoms, 12 k-points, 10 steps) on 16 vCPUs, summing to 96 min.", "r²SCAN+rVV10 relaxation, 4 runs (32 atoms, spin-polarised): from 26 min (18 k-points, 8 steps) to 56 min (72 k-points, 2 steps) on 32 vCPUs (Intel Xeon), summing to 2.8 h.", "r²SCAN+rVV10 relaxation, with its SCF unconverged, 7 runs (spin-polarised): from 3.4 min (16 atoms, 24 k-points) to 23 min (32 atoms, 72 k-points) on 16 vCPUs, summing to 63 min.", "r²SCAN+rVV10 single point with band energies, 4 runs (32 atoms, spin-polarised): from 6.4 min (9 k-points, bands at 16 k-points) to 39 min (72 k-points, bands at 15 k-points) on 16 vCPUs, summing to 1.8 h.", "r²SCAN+rVV10+SOC single point with band energies, 2 runs (32 atoms, 9 k-points): 38 min (bands at 16 k-points) and 1.8 h (with a search for the band edges over many further k-points) on 16 vCPUs (AMD EPYC).", "Together these used 225 vCPU-hours."]}}